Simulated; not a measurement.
{"property": "core-level binding energies and their shifts (XPS)", "surface": "bare Cu(111)", "species": "GeF4 (germanium tetrafluoride), after a reaction on the surface. It is split into F3Ge (bonded to the surface's Cu) and F (bonded to the surface's Cu). Within the adsorbate 1 Ge–F bond opened.", "structure_from": "r²SCAN+rVV10 in our DFT code relaxed it, after a search with a learned potential. That search was for the whole adsorbate and met this product on the way, so other products may lie lower, and the barrier to it wasn't calculated. In that functional it lies at -1.39 eV from the clean slab and the free adsorbate.", "series": ["Core levels of the products of the adsorption of compounds of Ge on bare Cu(111), changing the ligands", "Core levels of the products of the adsorption of the compounds MF4 on bare Cu(111), changing the central atom M", "Core levels of the products of the adsorption of GeF4 on the metals, nitrides and oxides that meet in selective deposition, changing the surface"], "slab": "The slab was cut from the bulk crystal, with 4 atomic layers. The lowest 2 are held at the bulk's places. Here its cell has 64 Cu, Ge and 4 F in all, on 0.88 nm², which makes 1.14 of the added species per nm².", "definition": "A binding energy is the energy that takes one electron out of that atom's core shell, with the other electrons relaxed and the nuclei held, as in the main line of an X-ray photoelectron spectrum (XPS). It counts from the Fermi level. For a shift from a gas, the clean face's work function is added. A shift is this line less the other, so that a positive one is a higher binding energy. Its initial-state part is the change in the depth of the shell's Kohn–Sham level without a hole, and its final-state part is the rest, which is negative where the hole is better screened. Satellites, multiplets and vibrations are left out.", "method": "Plane-wave PAW DFT in VASP 6.6.1, in r²SCAN, RPBE and PBEsol, all on that one structure, with a cutoff of 450 eV, real-space projectors, Gaussian smearing of 0.15 eV, a shifted 4×4 mesh, and the Coulomb kernel cut off across the vacuum. The PAW files are Cu, Ge_d and F. Each energy is the difference of two self-consistent total energies, with and without the hole (ΔSCF). The hole is spherical and has no spin, and the rest of the core is frozen. The runs have no spin. The electron goes to the Fermi level. Our own classical correction, for a charge and its mirror image with the calculated dipole, takes out the repulsion of the hole's periodic images. Ge's 3d shell is in the valence, so a hole in its 3p shell stands in for one in 3d. Charges are Bader's, from critic2, and count the hole's own. They're only a rough guide to a shift, since a hole makes its atom's basin swell, and the border between two atoms of one element moves easily. So a species' gain of Bader electrons overstates what the hole draws from the slab, most of all where its atom is bonded to the surface. A bond here is a distance within about 0.4 Å of the sum of two covalent radii.", "scale": "The calculation gives only differences, so each functional is made to match one measured line of each element, which no shift depends on: Ge 3d5/2 at 36.85 eV in GeH4 gas (our estimate from the unresolved doublet's 36.9 eV in Perry and Jolly, 1973, on a later calibration); F 1s at 694.31 eV in HF gas (as given by Beach, 1985); Cu 2p3/2 at 932.7 eV from the Fermi level in copper (as given by the X-Ray Data Booklet).", "known_errors": "Our lab check was on faces of metals, clean and with atoms or small molecules. r²SCAN missed 19 measured shifts of the substrate's own top atoms by 0.07 eV on average, or 20% of their mean size (RPBE by 0.06 eV and PBEsol by 0.06 eV), and by 0.1 at most, and had the right sign in 15 of the 15 of 0.2 eV or more. It missed 34 binding energies by 0.20 eV on average, or 0.05% (RPBE by 0.26 eV and PBEsol by 0.27 eV), and by 0.7 at most. In a change of those from one species or surface to another it missed by 0.29 eV, or 23% of the changes' mean size. That met our own marks. It had no case like this one, with such a species on this sort of substrate, so these values' errors may be larger. On the molecules by which we chose the PAW files, r²SCAN's shifts differed on average from those of all-electron PySCF, whose whole core relaxes, by 0.04 eV for Ge (1%; 5 molecules; 0.10 eV in the final-state part alone), 0.03 eV for F (3%; 8 molecules; 0.01 eV in the final-state part alone) and 0.09 eV for Cu (16%; 3 molecules; 0.10 eV in the final-state part alone). In tests on Al, Cu or Ru, a line moved by 0.02 eV on average and 0.07 at most with the holes twice as far apart, at the same coverage (6 holes, in PBEsol); by 0.01 eV on average and 0.02 at most with a finer k-mesh (6 holes, in PBEsol); by 0.04 eV on average and 0.14 at most with a cutoff of 600 eV and exact projectors (6 holes, in r²SCAN). At the top of a tall species the holes' distance moved one by 0.11 eV. No thicker slab of a metal was tested. No shift of a surface species from a free molecule was checked against measurements, and such a one also has the error of the face's vacuum level. The lines are for this coverage, and include the field of the species in the other cells. In three PBEsol tests outside metals, a quarter of the coverage moved a line by 0.14 to 0.37 eV, or 14 to 27% of the species' change to the vacuum level. A line also depends on its structure: bonds 0.02 Å shorter moved one molecule's Hf 4f by 0.22 eV.", "substrate": {"about": "Its own lines are of a hole in a supercell of 64 atoms of the bulk crystal, at the slab's calculated lattice. The scales' crystals have lattices of their own, so even a pure metal's line can differ a little from the one that sets its scale.", "binding_energy_eV": {"Cu 2p3/2": {"r²SCAN": 932.8, "RPBE": 932.81, "PBEsol": 932.81}}, "clean_face's_work_function_eV": {"r²SCAN": 4.85, "RPBE": 4.61, "PBEsol": 4.92}, "work_function_with_the_species_in_r²SCAN_eV": 5.96}, "lines": [{"line": "Ge 3d5/2", "atom": "Ge1", "which_is": "Ge in F3Ge, bonded to 3 F, and to Cu of the surface", "atoms_like_it_with_itself": 1, "bond_lengths_ang": {"F": [1.72, 1.81, 1.81], "surface Cu": [2.31]}, "height_over_the_clean_face's_outermost_heavy_atom_ang": 2.2, "binding_energy_eV": {"r²SCAN": 30.46, "RPBE": 30.48, "PBEsol": 30.39}, "shifts": [{"from": "free GeF4's Ge bonded to 4 F", "eV": {"r²SCAN": -5.76, "RPBE": -5.72, "PBEsol": -5.59}, "initial-state_part_in_r²SCAN_eV": -2.19, "final-state_part_in_r²SCAN_eV": -3.57}], "in_r²SCAN": {"bader_charge_without_and_with_the_hole_e": [1.67, 1.87], "species'_gain_of_bader_electrons_with_the_hole": 0.7, "correction_for_the_hole's_images_already_included_eV": -0.03}}, {"line": "F 1s", "atom": "F2", "which_is": "F, bonded to 3 Cu of the surface", "atoms_like_it_with_itself": 1, "bond_lengths_ang": {"surface Cu": [2.05, 2.05, 2.07]}, "height_over_the_clean_face's_outermost_heavy_atom_ang": 1.4, "binding_energy_eV": {"r²SCAN": 683.07, "RPBE": 683.08, "PBEsol": 683.16}, "shifts": [{"from": "free GeF4's F bonded to Ge", "eV": {"r²SCAN": -5.93, "RPBE": -5.96, "PBEsol": -5.75}, "initial-state_part_in_r²SCAN_eV": -1.8, "final-state_part_in_r²SCAN_eV": -4.13}], "in_r²SCAN": {"bader_charge_without_and_with_the_hole_e": [-0.71, -0.07], "species'_gain_of_bader_electrons_with_the_hole": 0.41, "correction_for_the_hole's_images_already_included_eV": -0.01}}, {"line": "F 1s", "atom": "F3", "which_is": "F in F3Ge, bonded to Ge, and to Cu of the surface", "atoms_like_it_with_itself": 2, "bond_lengths_ang": {"Ge": [1.81], "surface Cu": [2.21]}, "height_over_the_clean_face's_outermost_heavy_atom_ang": 2.2, "binding_energy_eV": {"r²SCAN": 684.11, "RPBE": 684.05, "PBEsol": 684.07}, "shifts": [{"from": "free GeF4's F bonded to Ge", "eV": {"r²SCAN": -4.89, "RPBE": -4.99, "PBEsol": -4.85}, "initial-state_part_in_r²SCAN_eV": -1.56, "final-state_part_in_r²SCAN_eV": -3.33}], "in_r²SCAN": {"bader_charge_without_and_with_the_hole_e": [-0.74, -0.04], "species'_gain_of_bader_electrons_with_the_hole": 0.47, "correction_for_the_hole's_images_already_included_eV": -0.05}}, {"line": "F 1s", "atom": "F4", "which_is": "F in F3Ge, bonded to Ge", "atoms_like_it_with_itself": 1, "bond_lengths_ang": {"Ge": [1.72]}, "height_over_the_clean_face's_outermost_heavy_atom_ang": 3.8, "binding_energy_eV": {"r²SCAN": 684.27, "RPBE": 684.27, "PBEsol": 684.24}, "shifts": [{"from": "free GeF4's F bonded to Ge", "eV": {"r²SCAN": -4.73, "RPBE": -4.77, "PBEsol": -4.67}, "initial-state_part_in_r²SCAN_eV": -1.96, "final-state_part_in_r²SCAN_eV": -2.77}], "in_r²SCAN": {"bader_charge_without_and_with_the_hole_e": [-0.69, 0.0], "species'_gain_of_bader_electrons_with_the_hole": 0.57, "correction_for_the_hole's_images_already_included_eV": -0.21}}, {"line": "Cu 2p3/2", "atom": "Cu5", "which_is": "surface Cu bonded to 9 Cu, and to F of the species", "atoms_like_it_with_itself": 5, "bond_lengths_ang": {"Cu": "2.47 to 2.63", "species F": [2.05]}, "height_over_the_clean_face's_outermost_heavy_atom_ang": 0.0, "binding_energy_eV": {"r²SCAN": 932.35, "RPBE": 932.35, "PBEsol": 932.35}, "shifts": [{"from": "the substrate's own line", "eV": {"r²SCAN": -0.45, "RPBE": -0.46, "PBEsol": -0.46}, "initial-state_part_in_r²SCAN_eV": -0.52, "final-state_part_in_r²SCAN_eV": 0.07}], "in_r²SCAN": {"bader_charge_without_and_with_the_hole_e": [0.19, 0.68], "range_of_the_like_atoms'_initial-state_shifts_from_this_one_eV": [-0.07, 0.09], "correction_for_the_hole's_images_already_included_eV": 0.0}}, {"line": "Cu 2p3/2", "atom": "Cu6", "which_is": "surface Cu bonded to 9 Cu, and to Ge of the species", "atoms_like_it_with_itself": 1, "bond_lengths_ang": {"Cu": "2.47 to 2.62", "species Ge": [2.31]}, "height_over_the_clean_face's_outermost_heavy_atom_ang": 0.0, "binding_energy_eV": {"r²SCAN": 933.09, "RPBE": 933.1, "PBEsol": 933.09}, "shifts": [{"from": "the substrate's own line", "eV": {"r²SCAN": 0.29, "RPBE": 0.29, "PBEsol": 0.28}, "initial-state_part_in_r²SCAN_eV": 0.33, "final-state_part_in_r²SCAN_eV": -0.04}], "in_r²SCAN": {"bader_charge_without_and_with_the_hole_e": [-0.07, 0.44], "correction_for_the_hole's_images_already_included_eV": 0.0}}], "agreement_of_the_functionals": {"shifts_whose_sign_they_agree_on": 6, "shifts_whose_sign_they_disagree_on": 0, "their_mean_span": "0.11 eV, or 3% of the shifts' mean size"}, "clean_face's_top_atoms'_binding_energies_in_r²SCAN_eV": ["Cu bonded to 9 Cu, 0.0 Å deep: 932.48", "Cu bonded to 12 Cu, 2.0 Å deep: 932.77"], "structure": {"about": "In Å, with z along the outward normal. The atoms with lines are numbered, and the rest of the species and the slab's nearest atoms follow.", "cell_ang": [[10.07, 0.0, 0.0], [-5.035, 8.721, 0.0], [0.0, 0.0, 20.0]], "atoms": ["Ge1 0.00 0.00 0.00", "F2 3.15 1.09 -0.77", "F3 -1.74 -0.49 0.06", "F4 0.45 -0.29 1.63", "Cu5 4.45 1.87 -2.15", "Cu6 0.63 -0.40 -2.19", "F -0.35 1.77 0.06", "Cu 3.15 -0.42 -2.15", "Cu 1.85 1.88 -2.18", "Cu -1.94 -0.37 -2.14", "Cu -0.65 1.88 -2.14", "Cu 5.65 2.55 -4.20", "Cu 0.63 -1.80 -4.22", "Cu 6.91 1.84 -2.21", "Cu 5.66 4.02 -2.20", "Cu 1.89 0.37 -4.20", "Cu -0.63 0.38 -4.19", "Cu 1.88 -2.56 -2.19", "Cu -0.64 -2.56 -2.20", "Cu 3.15 2.55 -4.21", "Cu 4.40 0.38 -4.21", "Cu 3.14 4.04 -2.22", "Cu 5.66 -0.37 -2.23", "Cu 0.62 4.04 -2.20", "Cu 1.87 6.18 -2.20", "Cu 3.14 -1.79 -4.19", "Cu -1.88 -1.80 -4.20", "Cu 4.41 4.74 -4.23", "Cu 3.13 -4.69 -2.20", "Cu 0.64 2.54 -4.19", "Cu 6.94 0.37 -4.21"]}, "run_times": ["the ground state of a slab in VASP, in PBEsol and then RPBE and then r²SCAN (69 atoms): 2,205 s on 16 vCPUs (Intel Xeon).", "a core hole of a slab in VASP, in PBEsol and then RPBE and then r²SCAN, 6 runs (69 atoms): 1,142 to 1,953 s each on 16 vCPUs (AMD EPYC)."]}